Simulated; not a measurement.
{"formula": "Co2SiO4", "space_group": "Imma", "property": "electric field gradients and quadrupole couplings", "method": {"name": "r²SCAN+U (U = 2.3 eV on Co)", "program": "dft", "known_error": "In our tests on 74 crystals, none a known magnet or with a U, 83 quadrupole couplings lay typically 10% from the measured ones, but small ones can be far off, and in four salts with nearly degenerate d orbitals Fe's Mössbauer splittings were mostly 1.6 to 3 times too large."}, "notes": ["The gradients are for atoms at rest. Vzz is the tensor's principal value of largest size. A coupling is the size of eQVzz/h, for the isotope's tabulated quadrupole moment Q (Stone, IAEA, INDC(NDS)-0833, 2021). A site's number counts its element's sites in the structure's order.", "The remaining notes are on the crystal's structure and ground state.", "The measured crystal that matches it was made under high pressure, and may be only metastable at normal pressure.", "A real form can lie above another if it is made at high pressure or temperature. DFT can also misrank two forms, as r²SCAN puts rutile above anatase, and hcp Co above bcc.", "In our tests on oxides, the gap in r²SCAN with a U missed measured ones by 0.5 eV on average, and was about as often too wide as too narrow.", "r²SCAN+U can choose the wrong magnetic order, or give one to a crystal that really has none."], "caution": "Some of these results are doubtful; see the notes after them.", "values": {"sites": {"Co1": {"Vzz_1e21_V_per_m2": 10.7, "asymmetry": 0.22, "isotope": "59Co", "quadrupole_coupling_size_MHz": 109, "highest_NQR_line_MHz": 23.1}, "Co2": {"Vzz_1e21_V_per_m2": 10.5, "asymmetry": 0.41, "isotope": "59Co", "quadrupole_coupling_size_MHz": 107, "highest_NQR_line_MHz": 22.5}, "Co3": {"Vzz_1e21_V_per_m2": 10.2, "asymmetry": 0.22, "isotope": "59Co", "quadrupole_coupling_size_MHz": 104, "highest_NQR_line_MHz": 22.2}, "Si": {"Vzz_1e21_V_per_m2": 2.9, "asymmetry": 0.12}, "O1": {"Vzz_1e21_V_per_m2": -8.4, "asymmetry": 0.81, "isotope": "17O", "quadrupole_coupling_size_MHz": 5.2, "highest_NQR_line_MHz": 1.42}, "O2": {"Vzz_1e21_V_per_m2": -3.35, "asymmetry": 0.78, "isotope": "17O", "quadrupole_coupling_size_MHz": 2.08, "highest_NQR_line_MHz": 0.569}, "O3": {"Vzz_1e21_V_per_m2": 7.82, "asymmetry": 0.14, "isotope": "17O", "quadrupole_coupling_size_MHz": 4.84, "highest_NQR_line_MHz": 1.45}, "O4": {"Vzz_1e21_V_per_m2": 6.31, "asymmetry": 0.36, "isotope": "17O", "quadrupole_coupling_size_MHz": 3.9, "highest_NQR_line_MHz": 1.14}}}, "structure": {"cell": {"a": 5.762, "b": 11.542, "c": 8.33}, "sites": [["Co", "4a", 0, 0, 0], ["Co", "4e", 0, 0.25, 0.0274], ["Co", "8g", 0.25, 0.624, 0.25], ["Si", "8h", 0, 0.1214, 0.3837], ["O", "4e", 0, 0.25, 0.2854], ["O", "4e", 0, 0.25, 0.7813], ["O", "8h", 0, 0.014, 0.2562], ["O", "16j", 0.2353, 0.1229, 0.4934]], "relaxed_in": "r²SCAN+U (U = 2.3 eV on Co)", "starting_structure": "a measured one from the Crystallography Open Database"}, "ground_state": {"method": "r²SCAN+U", "program": "dft", "energy_above_hull_meV_per_atom": 23, "magnetic_order": "antiferromagnetic"}, "notes_on_the_results": {"notes": ["By Löwdin's projections, Co1's d orbitals hold 7.24 electrons, and dxy + dx²−y² − (dxz + dyz)/2 − dz² is +0.45, with z along the axis of Vzz; Co2's d orbitals hold 7.24 electrons, and dxy + dx²−y² − (dxz + dyz)/2 − dz² is +0.44, with z along the axis of Vzz; Co3's d orbitals hold 7.25 electrons, and dxy + dx²−y² − (dxz + dyz)/2 − dz² is +0.41, with z along the axis of Vzz. These counts move charge from anions to cations, so they compare only between sites with like neighbours, and to about 0.03 electron. A positive imbalance makes Vzz more positive, but uneven p orbitals, which aren't counted, often outweigh it.", "The gradients are those of the magnetic state, whose order, uneven filling of the orbitals or slight distortion can give a site a gradient or an asymmetry that the structure's symmetry forbids. Where it makes a site's atoms differ, the largest is given. Vzz runs from +2.76 to +2.90 at Si, from +7.52 to +7.82 at O3 and from +6.02 to +6.31 at O4. An NQR line leaves out the hyperfine field of that order, which would split it.", "Where the asymmetry is near 1, Vzz's sign and axis say little.", "The remaining notes are on the crystal's structure and ground state.", "The crystal lies 23 meV per atom above another structure of this formula, one from the Materials Project in space group Pnma.", "The electrons with a U may settle in several states, and this is the lowest that a search found in this cell."]}, "run_times": {"this_property": ["r²SCAN+U single point with electric field gradients (56 atoms, 84 k-points, spin-polarised): 11 min on 16 vCPUs (AMD EPYC).", "r²SCAN+U single point (56 atoms, 84 k-points, spin-polarised): 15 min on 16 vCPUs (AMD EPYC).", "Together these used 6.8 vCPU-hours."]}}